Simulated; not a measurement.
{"formula": "LaMgNi4", "space_group": "F-43m", "property": "vacancy", "of": {"defect": "Ni vacancy", "charge": 0}, "method": {"name": "r²SCAN supercell, relaxed in a fixed cell", "program": "dft", "known_error": "In 25 pure metals the vacancy's energy was 0.3 eV from the measured one on average and up to 1.1 eV off; no alloy or metallic compound was checked, and of magnetic compounds only two oxides, whose O vacancies were 0.3 and 0.9 eV too high."}, "notes": ["It is in a ferromagnetic supercell of 48 atoms that repeats every 10.0 Å.", "In the compound the chemical potential of Ni is at most its element's, and wherever it is lower, the vacancy costs less by as much."], "caution": "The crystal's structure or ground state is in some doubt; see the notes after the results.", "values": {"formation_energy_with_its_atom_put_in_its_element_eV": 1.36, "the_same_with_no_atom_moved_eV": 1.56, "element_as": "ferromagnetic fcc Ni (space group Fm-3m)", "change_of_net_moment_muB": 0.1}, "structure": {"cell": {"a": 7.08}, "sites": [["La", "4a", 0, 0, 0], ["Mg", "4c", 0.25, 0.25, 0.25], ["Ni", "16e", 0.6231, 0.6231, 0.6231]], "relaxed_in": "r²SCAN", "starting_structure": "a calculated one from the Materials Project"}, "ground_state": {"method": "r²SCAN", "program": "dft", "energy_above_hull_meV_per_atom": 0, "magnetic_order": "ferromagnetic", "kind_of_order_is_decided_in_this_method": false}, "notes_on_the_results": {"notes": ["Relaxing moves the nearest atoms: 6 Ni by 0.07 Å outwards on average; 3 Mg by 0.12 Å outwards; 3 La by 0.12 Å inwards.", "A learned potential (PET-OMat) gave DFT its first guess, and found no other low minimum by pushing the atoms around this vacancy.", "The remaining notes are on the crystal's structure and ground state.", "The magnetic order is undecided, since the lowest states are too close to rank with confidence. DFT often gives a metal weak moments that the real one lacks, so this one's may not be real."]}, "run_times": {"this_property": ["The learned potential PET-OMat, relaxations of a supercell with a vacancy (47 atoms, 1 defect position): 22 s on 16 vCPUs (Intel Xeon).", "r²SCAN relaxation in a fixed cell, 2 runs (3×3×3 k-mesh, spin-polarised, 4 steps): 43 s (47 atoms) and 53 s (48 atoms) on 16 vCPUs (AMD EPYC).", "r²SCAN single point, 2 runs (6 atoms, spin-polarised): 10 s (6×6×6 k-mesh) and 27 s (12×12×12 k-mesh) on 4 vCPUs (AMD EPYC).", "r²SCAN single point, 2 runs (47 atoms, spin-polarised): 45 s (3×3×3 k-mesh) and 4.8 min (6×6×6 k-mesh) on 16 vCPUs (AMD EPYC).", "Together these used 2.0 vCPU-hours.", "Its runs, timed or not, include those on the perfect crystal, but not any shared ones behind its element's energy."]}}